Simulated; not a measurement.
{"material": "amorphous Sn₃₆In₃₄Hf₃₀ oxide", "family": "amorphous oxide semiconductors", "design": {"base": "Sn", "second": "In", "second_percent": 34, "third": "Hf", "third_percent": 30, "fourth": null, "fourth_percent": 0}, "nominal_atomic_percent": {"Hf": 10.6, "In": 12.01, "O": 64.66, "Sn": 12.72}, "method": "One cell of this glass, which learned potentials quenched from the melt and DFT then relaxed. One cell's values scatter about the glass's. Springs kept the hot anions from pairing. So fast a quench leaves more disorder than a real glass has, and the composition may really crystallise or unmix. VASP then calculated the cells in r²SCAN+rVV10 at one k-point, without spin. A cell counts as relaxed if no force is over 0.15 eV/Å. A learned potential proposes how the ions follow a strain or a field, and directions in which it slides are pinned. That can leave one cell's modulus a fifth too high. The moduli are Voigt's averages, an upper bound. Neighbours are counted within 1.32 times the cation's usual distance to its three nearest anions, and their means are over the cations. The mean bond length averages each kind of bond's median. The formation energy is from the elements' crystals and molecules, whose runs had their own cutoff and k-meshes, with no correction. The electrons' responses are plain r²SCAN's. The spectrum is of independent electrons on a finer mesh, with the empty bands raised by HSE06's shift. Tauc's line is fitted where α is 30,000 to 200,000 per cm, and no gap is given where it ends well below the cells' lowest transitions. The index is at 633 nm, from ε∞ in a finite field, with that spectrum's dispersion.", "check_against_measurements": {"summary": "Against measurements on dense films and bulk glasses of oxides and oxynitrides, this method's mean error, and its root-mean-square error in a change, were: density 1% low and 5% (45 cases); Young's modulus 18% low and 21% (29 cases); index 1% high and 3% (34 cases); dielectric constant κ 3% low and 37% (76 cases); Tauc gap 13% low and 23% (31 cases, and 1 with no value). Over amorphous materials of all sorts, they were 1% high and 2% for 50 bond lengths, and 1% high and 13% for 53 coordination numbers. No formation energy or thermal conductivity was compared.", "properties": {"density": {"bar": "met", "least_change_taken_as_resolved": "12%"}, "Young's modulus": {"bar": "missed, with an error in a change of 21% (23% among films), against a bar of 11% and 64% for predicting no change", "least_change_taken_as_resolved": "26%"}, "refractive index": {"bar": "missed, with an error in a change of 4.1% among films, against a bar of 3.5% and 19% for predicting no change", "least_change_taken_as_resolved": "7%"}, "dielectric constant κ": {"bar": "missed, with an error in a change of 37% (45% among films), against a bar of 15% and 90% for predicting no change", "least_change_taken_as_resolved": "57%"}, "mean bond length": {"bar": "missed, with an error in a change of 2.7% among films, against a bar of 2% and 22% for predicting no change", "least_change_taken_as_resolved": "4%"}, "mean coordination number": {"bar": "missed, with an error in a change of 13% (15% among films), against a bar of 10% and 69% for predicting no change", "least_change_taken_as_resolved": "17%"}}}, "atoms_in_the_cell": {"Hf": 11, "In": 12, "O": 66, "Sn": 13}, "density_g_per_cm3": 7.545, "youngs_modulus_gpa": 129.45, "mean_coordination": 5.944, "mean_bond_length_angstrom": 2.108, "formation_energy_ev_per_atom": -2.385, "bulk_modulus_gpa": 123.877, "shear_modulus_gpa": 48.818, "failures": [], "structure_from_the_learned_potential": {"cubic_cell_side_angstrom": 10.958, "positions_angstrom": {"Hf": [[8.628, 5.123, 4.728], [9.903, 7.892, 2.09], [3.974, 4.751, 1.318], [7.818, 8.524, 10.098], [4.46, 2.154, 10.53], [2.054, 9.027, 0.544], [10.464, 10.656, 10.238], [5.98, 7.043, 6.969], [9.729, 10.34, 4.373], [0.876, 2.185, 4.309], [1.288, 2.668, 0.559]], "In": [[0.739, 5.255, 2.746], [2.241, 7.904, 8.264], [5.051, 9.644, 8.94], [7.243, 2.049, 4.681], [3.692, 8.744, 3.214], [7.044, 9.816, 2.127], [7.257, 4.732, 1.009], [4.075, 2.424, 5.353], [0.984, 7.829, 5.131], [4.225, 0.992, 2.586], [7.601, 10.104, 6.989], [7.343, 0.885, 10.461]], "O": [[3.949, 6.898, 7.717], [9.94, 6.207, 3.511], [8.336, 5.07, 10.321], [0.047, 9.218, 0.912], [7.101, 2.652, 9.255], [3.081, 1.036, 6.646], [4.368, 0.587, 9.245], [10.493, 6.139, 8.682], [10.728, 0.76, 3.199], [5.617, 9.297, 6.771], [0.613, 8.425, 7.095], [0.489, 3.082, 6.193], [1.955, 4.706, 0.86], [5.997, 7.659, 9.325], [7.552, 3.779, 5.978], [7.787, 7.798, 7.811], [4.677, 6.823, 5.216], [1.811, 4.863, 8.709], [5.681, 6.152, 1.376], [5.745, 8.339, 3.075], [8.579, 9.022, 3.194], [8.484, 0.874, 6.166], [2.738, 9.01, 5.022], [9.831, 5.987, 6.213], [1.475, 7.499, 10.11], [7.184, 6.511, 5.299], [3.993, 5.693, 10.358], [9.044, 3.135, 3.9], [9.73, 3.465, 7.914], [8.051, 0.614, 3.193], [9.227, 9.209, 6.063], [7.365, 5.136, 3.067], [8.504, 10.311, 0.323], [0.076, 0.648, 5.563], [2.048, 6.767, 3.66], [7.045, 10.317, 8.977], [1.584, 10.403, 10.118], [5.402, 2.385, 3.706], [3.625, 8.758, 10.109], [10.933, 6.366, 1.141], [0.031, 8.94, 3.724], [3.133, 9.719, 7.737], [2.671, 1.521, 4.018], [2.404, 2.101, 9.928], [8.281, 2.636, 0.784], [4.328, 5.102, 3.297], [3.064, 10.262, 1.842], [8.443, 7.596, 0.757], [9.235, 1.238, 9.369], [4.571, 3.205, 8.733], [5.93, 5.237, 7.814], [0.419, 0.624, 8.375], [4.822, 10.601, 4.178], [6.141, 9.084, 0.391], [1.639, 6.084, 6.288], [0.28, 3.121, 2.392], [1.818, 4.109, 4.154], [10.797, 1.265, 0.602], [3.299, 2.587, 1.313], [3.326, 7.542, 1.458], [5.614, 0.907, 0.758], [9.634, 9.049, 9.169], [3.817, 4.236, 6.333], [5.454, 3.679, 0.539], [5.825, 1.728, 6.405], [10.911, 3.801, 10.481]], "Sn": [[4.865, 7.468, 0.079], [9.754, 7.723, 7.51], [9.044, 3.307, 9.806], [0.284, 4.834, 7.229], [3.831, 5.015, 8.404], [9.473, 1.938, 2.226], [6.343, 3.291, 7.545], [10.192, 1.617, 7.124], [0.688, 5.715, 10.354], [2.42, 0.561, 8.555], [5.924, 6.438, 3.592], [3.082, 5.518, 4.933], [3.931, 10.279, 5.925]]}}, "structure_relaxed_by_dft": {"cubic_cell_side_angstrom": 10.935, "positions_angstrom": {"Hf": [[8.614, 5.118, 4.725], [9.864, 7.87, 2.084], [3.959, 4.753, 1.327], [7.805, 8.473, 10.058], [4.477, 2.165, 10.515], [2.051, 8.992, 0.541], [10.453, 10.623, 10.209], [5.975, 7.043, 6.981], [9.682, 10.332, 4.356], [0.876, 2.176, 4.313], [1.289, 2.663, 0.555]], "In": [[0.738, 5.245, 2.742], [2.227, 7.893, 8.231], [5.042, 9.622, 8.935], [7.224, 2.051, 4.663], [3.671, 8.686, 3.219], [7.005, 9.806, 2.102], [7.261, 4.761, 0.988], [4.063, 2.43, 5.346], [0.963, 7.824, 5.115], [4.213, 0.984, 2.586], [7.56, 10.13, 6.966], [7.333, 0.861, 10.438]], "O": [[3.936, 6.885, 7.696], [9.923, 6.212, 3.517], [8.313, 5.069, 10.247], [0.042, 9.175, 0.899], [7.073, 2.629, 9.241], [3.064, 1.055, 6.637], [4.386, 0.59, 9.239], [10.474, 6.132, 8.655], [10.71, 0.76, 3.192], [5.606, 9.267, 6.752], [0.598, 8.444, 7.076], [0.513, 3.062, 6.198], [1.946, 4.698, 0.85], [5.974, 7.625, 9.286], [7.525, 3.774, 5.958], [7.785, 7.744, 7.831], [4.667, 6.826, 5.209], [1.802, 4.827, 8.691], [5.666, 6.142, 1.38], [5.726, 8.323, 3.047], [8.536, 9.004, 3.172], [8.469, 0.889, 6.129], [2.709, 9.011, 5.014], [9.814, 5.974, 6.198], [1.475, 7.473, 10.083], [7.171, 6.506, 5.297], [3.987, 5.667, 10.335], [9.054, 3.145, 3.904], [9.7, 3.465, 7.885], [8.046, 0.618, 3.193], [9.168, 9.196, 6.047], [7.366, 5.134, 3.058], [8.5, 10.273, 0.325], [0.071, 0.639, 5.562], [2.044, 6.763, 3.65], [7.043, 10.278, 8.955], [1.594, 10.378, 10.1], [5.388, 2.387, 3.696], [3.611, 8.734, 10.092], [10.878, 6.334, 1.134], [0.013, 8.931, 3.705], [3.131, 9.711, 7.729], [2.668, 1.502, 4.008], [2.421, 2.107, 9.911], [8.278, 2.646, 0.776], [4.33, 5.089, 3.304], [3.071, 10.223, 1.842], [8.395, 7.535, 0.757], [9.213, 1.217, 9.314], [4.564, 3.191, 8.712], [5.916, 5.224, 7.793], [0.433, 0.63, 8.374], [4.833, 10.572, 4.179], [6.133, 9.064, 0.351], [1.632, 6.091, 6.286], [0.301, 3.11, 2.393], [1.812, 4.103, 4.166], [10.774, 1.257, 0.592], [3.297, 2.599, 1.314], [3.311, 7.489, 1.452], [5.618, 0.899, 0.779], [9.624, 9.015, 9.155], [3.792, 4.233, 6.334], [5.463, 3.683, 0.547], [5.812, 1.703, 6.399], [10.877, 3.781, 10.456]], "Sn": [[4.852, 7.442, 0.072], [9.732, 7.712, 7.487], [9.015, 3.293, 9.772], [0.29, 4.822, 7.213], [3.821, 5.004, 8.388], [9.461, 1.949, 2.223], [6.324, 3.284, 7.528], [10.17, 1.608, 7.121], [0.672, 5.699, 10.325], [2.436, 0.575, 8.544], [5.918, 6.43, 3.592], [3.077, 5.521, 4.934], [3.915, 10.265, 5.915]]}}, "run_times": ["melt and quench on the learned potential PET-MAD-S 1.6 (with VASP's single points, to correct its pressure), 6 runs (99 to 102 atoms): 2,074 to 4,210 s each on 16 vCPUs (AMD EPYC, Intel Xeon).", "r²SCAN+rVV10 relaxation in VASP, 6 runs (99 to 102 atoms): 506 to 8,821 s each on 16 vCPUs (AMD EPYC, Intel Xeon).", "r²SCAN response to a field in VASP, 4 runs (99 to 102 atoms): 1,061 to 2,582 s each on 16 vCPUs (AMD EPYC, Intel Xeon).", "r²SCAN+rVV10 force constants in VASP, 4 runs (99 to 102 atoms): 856 to 1,321 s each on 16 vCPUs (AMD EPYC).", "r²SCAN+rVV10 elastic constants in VASP, with no result: 1,839 s on 16 vCPUs (Intel Xeon).", "HSE06 levels in VASP, 4 runs (99 to 102 atoms): 173 to 291 s each on 16 vCPUs (AMD EPYC).", "r²SCAN optical spectrum in VASP, 4 runs (99 to 102 atoms): 1,347 to 1,572 s each on 16 vCPUs (AMD EPYC, Intel Xeon).", "r²SCAN+rVV10 elastic constants in VASP, 5 runs (99 to 102 atoms): 1,325 to 2,574 s each on 16 vCPUs (AMD EPYC)."]}